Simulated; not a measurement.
{"formula": "MnNbO3F", "space_group": "P2_1/m", "property": "magnetic ground state among collinear orders", "method": {"name": "r²SCAN+U (U = 1.7 eV on Mn)", "program": "dft", "known_error": "On oxides and halides with a U in our tests, it told rightly whether a magnet has a net moment or is an antiferromagnet in 158 of 184, missed measured ordered moments by 0.3 μB on average, and gave an order to 10 of 11 that really have none. Its competing phases and elements may have used any of our builds. Put on one zero, their energies agreed within 0.13 meV per atom in nine of ten, but about one magnetic run in fifty ended in another state."}, "notes": ["The moments are spins alone, and a site's is that within a sphere whose radius is about 0.4 of its atom's shortest bond.", "A label such as O1 counts that element's sites, in the structure's order.", "In our tests on oxides of divalent Mn or Ni, the gap in r²SCAN with a U was mostly too narrow, by up to 1.8 eV."], "caution": "Some of these results are doubtful; see the notes after them.", "structure": {"cell": {"a": 6.529, "b": 3.695, "c": 6.894, "beta": 111.55}, "sites": [["Mn", "2e", 0.1476, 0.25, 0.2027], ["Nb", "2e", 0.3303, 0.25, 0.783], ["O", "2e", 0.0947, 0.25, 0.8808], ["O", "2e", 0.1954, 0.25, 0.5087], ["O", "2e", 0.5757, 0.25, 0.14], ["F", "2e", 0.6493, 0.25, 0.7556]], "relaxed_in": "r²SCAN+U (U = 1.7 eV on Mn)", "starting_structure": "a calculated one from the Open Quantum Materials Database"}, "values": {"magnetic_order": "antiferromagnetic", "kind_of_order_is_decided_in_this_method": true, "net_moment_μB_per_formula_unit": 0.0, "site_moments_μB": {"Mn": [4.11, -4.11], "O1": [0.03, -0.03], "F": [0.04, -0.04]}, "list_of_orders": [{"order": "the ground state's order (spins opposed in none of the Mn–Mn pairs at 3.31 Å, none at 5.25 Å, all at 5.46 Å and all at 6.53 Å)", "energy_meV_per_magnetic_atom": -2.3}, {"order": "spins opposed in none of the Mn–Mn pairs at 3.31 Å, all at 5.25 Å, all at 5.46 Å and none at 6.53 Å", "energy_meV_per_magnetic_atom": -1.6}, {"order": "spins opposed in half of the Mn–Mn pairs at 3.31 Å, half at 5.25 Å, half at 5.46 Å and none at 6.53 Å", "energy_meV_per_magnetic_atom": -1.4}, {"order": "spins opposed in half of the Mn–Mn pairs at 3.31 Å, half at 5.25 Å, half at 5.46 Å and all at 6.53 Å", "energy_meV_per_magnetic_atom": -1.1}, {"order": "spins opposed in all of the Mn–Mn pairs at 3.31 Å, all at 5.25 Å, none at 5.46 Å and all at 6.53 Å", "energy_meV_per_magnetic_atom": -0.6}, {"order": "parallel spins", "energy_meV_per_magnetic_atom": 0}]}, "ground_state": {"method": "r²SCAN+U", "program": "dft", "energy_above_hull_meV_per_atom": 35}, "notes_on_the_results": {"notes": ["By their coarse meshes of k-points, the list's energies can be several meV off.", "The crystal's relaxation began in space group P-1 with 12 atoms in the primitive cell, and ended within 0.03 Å of the higher symmetry of space group P2_1/m.", "Spins are parallel out to 5.25 Å, and opposed in all of the Mn–Mn pairs at 5.45 Å and in none at 6.19 Å. The spins form (101) layers 1.1 to 2.6 Å apart, two up and two down.", "This is the lowest state found from 12 collinear starts. The list's distances and energies, per Mn, are from rougher runs with fewer k-points, on the structure relaxed from parallel spins. With the two compared states relaxed and with the full k-points, this state lies 2.3 meV per Mn below parallel spins. The list leaves out further states, from −0.8 up."]}}